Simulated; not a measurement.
{"formula": "ZrS3", "space_group": "Cmcm", "property": "point defect", "of": {"defect": "As on S's site", "site": ["S", "8g", 0.2015, 0.9118, 0.25]}, "method": {"name": "DD-RSH-CAM supercell at one k-point, with the atoms held where r²SCAN+rVV10 left them after a search in PBEsol, and corrected for its size", "program": "VASP 6.6.1, with our DFT code for the band gap and the permittivities, and pydefect 0.10.1 for the correction", "known_error": "Four deep acceptors' levels were 0.4 to 1.2 eV deeper than measured."}, "notes": ["Charges from +3 to −1 were calculated, in a supercell of 48 atoms whose images lie 10.1 Å apart. There, at one mean-value k-point, away from Γ, VASP relaxed 22 defect structures with PBEsol, and then, with r²SCAN+rVV10, the best at each charge that the defect held. A relaxation stops, often at its first step in the second functional, once it is predicted to gain under 4 meV more in the first or 8 meV in the second, and that gain is counted. One that runs out of steps may have up to 50 meV left. The size correction (after Kumagai and Oba) uses a static permittivity of 5.6 to 15.1 by axis. Of two sites it is on the one that is lowest at a charge of −1, by 0.91 eV in PBEsol. Its other charges were started only there, and on another site its levels may differ.", "Only the nearest neighbours are listed, so longer bonds may be left out.", "The remaining notes are on the crystal's structure and ground state.", "The gap in r²SCAN+rVV10 is typically 20 to 30% too narrow, by our tests."], "caution": "Some of these results are doubtful; see the notes after them.", "values": {"host_band_gap_eV": 2.1, "stable_charges": [3, 2, 1, 0, -1], "transition_levels": [{"charges": "+3/+2", "above_valence_band_eV": 0.41, "below_conduction_band_eV": 1.7}, {"charges": "+2/+1", "above_valence_band_eV": 0.52, "below_conduction_band_eV": 1.58}, {"charges": "+1/0", "above_valence_band_eV": 0.98, "below_conduction_band_eV": 1.12}, {"charges": "0/-1", "above_valence_band_eV": 1.4, "below_conduction_band_eV": 0.7}]}, "structure": {"cell": {"a": 5.144, "b": 18.237, "c": 3.637}, "sites": [["Zr", "4c", 0, 0.1742, 0.25], ["S", "4c", 0, 0.7233, 0.25], ["S", "8g", 0.2015, 0.9118, 0.25]], "relaxed_in": "r²SCAN+rVV10", "starting_structure": "a calculated one from the Alexandria database"}, "ground_state": {"method": "r²SCAN+rVV10", "program": "our DFT code", "energy_above_hull_meV_per_atom": 7, "magnetic_order": "none"}, "notes_on_the_results": {"notes": ["VASP then ran DD-RSH-CAM on five of the defect's structures and on the perfect cell, with the atoms held. Those are the states that were stable in r²SCAN or might become so, and the hybrid hasn't tested any other charge. The valence-band top is the perfect cell's highest level, moved by r²SCAN's step from its k-point to the true top, and the gap of 2.1 eV is DD-RSH-CAM's by our DFT code. DD-RSH-CAM's share of exact exchange falls from 100% at short range to 15% at long range, which is the inverse of the crystal's electronic permittivity, and is half way between at 0.4 Å. Where a band edge is made of d levels whose shell isn't full, DD-RSH-CAM's gap can be far too wide: by 1 to 3 eV in the monoxides from MnO to NiO (Liu et al., 2020, J. Phys.: Condens. Matter 32, 015502). In our tests it is 0.7 eV too wide in TiO₂, whose shell is empty, and in LiCoO₂, whose cobalt has no moment, it is 6.5 eV where HSE06 gives 4.2.", "As the Fermi level rises through the gap, the defect's charge goes from +3 to +2, then +1, then 0, then −1. (+3/+2) lies 0.41 eV above the valence-band top and 1.70 eV below the conduction-band bottom. (+2/+1) lies 0.52 eV above the valence-band top and 1.58 eV below the conduction-band bottom. (+1/0) lies 0.98 eV above the valence-band top and 1.12 eV below the conduction-band bottom. (0/−1) lies 1.40 eV above the valence-band top and 0.70 eV below the conduction-band bottom.", "Counting from the valence-band top, the study from r²SCAN+rVV10's energies, in HSE06's gap of 1.8 eV, has (+3/+2) at 0.19 eV; (+2/+1) at 0.35 eV; (+1/0) at 0.79 eV; (0/−1) at 1.21 eV. That puts (+3/+2) 1.63 eV, (+2/+1) 1.47 eV, (+1/0) 1.03 eV and (0/−1) 0.61 eV below HSE06's conduction-band bottom.", "At a charge of −1, it has 1 S at 2.27 Å and 2 Zr at 2.71 Å, where S had 1 S at 2.07 Å and 2 Zr at 2.62 Å. At a charge of 0, with one unpaired electron and 48% of the atoms' spin on one As, it has 1 S at 2.21 Å, where S had 1 S at 2.07 Å. At a charge of +1, it has 2 S at 2.22 to 2.44 Å, where S had 1 S at 2.07 Å, and lies 0.9 Å off the site. At a charge of +2, with one unpaired electron and 56% of the atoms' spin on one As, it has 2 S at 2.19 to 2.40 Å, where S had 1 S at 2.07 Å, and lies 1.1 Å off the site. At a charge of +3, it has 3 S at 2.21 to 2.46 Å, where S had 1 S at 2.07 Å, and lies 1.7 Å off the site, and one S atom has moved 1.0 Å towards the defect's site.", "In r²SCAN another spin lay about as low at a charge of +1. The hybrid wasn't run with that spin, so such a charge may be more stable than it seems here.", "The charge +2 is stable by only 0.06 eV, which is within this method's error, so it may not be stable at all.", "The remaining notes are on the crystal's structure and ground state.", "The crystal lies 7 meV per atom above another structure of this formula, one from the Materials Project in space group P2_1/m."]}, "run_times": {"this_property": ["Our DFT code, r²SCAN DFPT permittivity and Born charges with their ground state (8 atoms, 120 k-points, further k-points of its own for the field's response): 16 s on 16 vCPUs (AMD EPYC).", "Our DFT code, RPA@r²SCAN dielectric matrix at one q-point with its ground state (8 atoms, 9 k-points, 712 empty bands, 150 eV screening cutoff): 11 s on 16 vCPUs (AMD EPYC).", "Our DFT code, DD-RSH-CAM single point (8 atoms, 96 k-points): 30 s on 16 vCPUs (AMD EPYC).", "Our DFT code, DD-RSH-CAM's screened stand-in single point with band energies (8 atoms, 96 k-points, bands at 1 k-point): 50 s on 16 vCPUs (AMD EPYC).", "Our DFT code, r²SCAN single point, 2 runs (8 atoms): 4 s (60 k-points) and 17 s (200 k-points) on 4 vCPUs.", "Our DFT code, r²SCAN single point with band energies, 2 runs (8 atoms, 60 k-points): 6 s (bands at 4 k-points) and 22 s (bands at 83 k-points) on 4 vCPUs.", "Our DFT code, HSE06 single point with band energies (8 atoms, 96 k-points, bands at 1 k-point): 38 s on 16 vCPUs (AMD EPYC).", "Our DFT code, r²SCAN single point with band energies (8 atoms, 140 k-points, bands at 4 k-points): 6 s on 4 vCPUs (AMD EPYC).", "Our DFT code, r²SCAN DFPT Γ-point phonons, permittivity and Born charges with their ground state (8 atoms, 120 k-points, further k-points of its own for the field's response): 26 s on 16 vCPUs (AMD EPYC).", "pydefect, finite-size charge corrections, 28 runs: 2 to 3 s each on 4 vCPUs, summing to 65 s.", "Its runs, timed or not, include those on the perfect crystal, and the semilocal search for the defect's structures."]}}